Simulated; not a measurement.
{"formula": "BaAu2GeSe2S2", "space_group": "C2", "property": "orbital make-up of the electronic states", "method": {"name": "r²SCAN+rVV10, with Löwdin's projections of the states", "program": "our DFT code", "known_error": "In our tests on 61 crystals, our DFT code and VASP agreed within 0.05 eV on a centre and 1 point on a share nine times in ten, but another choice of orbitals often changes a share by 10 to 60% of itself, and typically moves a centre by 0.1 eV, or by 0.3 for an early metal's d and 0.7 for a metal's p."}, "notes": ["Our DFT code projects the states on free atoms' orbitals, made orthogonal by Löwdin's method, and our own script averages over energy, so counts and shares are approximate.", "A shell's centre is the mean energy of the middle 80% of its filled states, over all its element's atoms, and its marks are the means around their 10% and 90% points. Its count includes its share of the bonds, so a formally empty shell has one too.", "Energies are from the valence-band top, and states are counted down to −12 eV, or −17 for Ba 5p, Ge 4s, Ge 4p, Se 4p and S 3p. A shell may have gaps between its marks, so its centre is a mean and needn't be a level. Weight in a distant band can pull a mark far out, and the centre too.", "The shares of the highest filled and the lowest empty state are means over any states that are degenerate with them. Those within 0.3 eV can differ, since a flatter band nearby can outweigh that state.", "The rest of the states lies in shells that aren't named, such as most elements' outer s, or in no orbital, as between the atoms. At the lowest empty state it is so large that the named shells are a poor description. Most metals' empty p shells aren't projected on, so their neighbours' counts and shares take in part of that weight.", "The empty d shell of Ba is projected on for the shares, and not for the counts.", "The d shell of Ba is wide enough to take in part of the neighbours' states, so its weight in the filled states can be too high.", "These states are calculated without spin–orbit coupling, which would split Au 5d, Ba 5p and Se 4p."], "caution": "The crystal's structure or ground state is in some doubt; see the notes after the results.", "structure": {"cell": {"a": 10.112, "b": 8.171, "c": 6.518, "beta": 129.05}, "sites": [["Ba", "2a", 0, 0, 0], ["Au", "2b", 0, 0.325, 0.5], ["Au", "2b", 0, 0.6818, 0.5], ["Ge", "2a", 0, 0.4899, 0], ["Se", "4c", 0.1812, 0.6623, 0.3743], ["S", "4c", 0.164, 0.3319, 0.96]], "relaxed_in": "r²SCAN+rVV10", "starting_structure": "a calculated one from the Open Quantum Materials Database"}, "values": {"filled_shells": {"Ba 5p": {"electrons_per_atom": 6.0, "centre_eV": -13.49, "lower_mark_eV": -14.1, "upper_mark_eV": -13.0}, "Au 5d": {"electrons_per_atom": 9.6, "centre_eV": -3.65, "lower_mark_eV": -5.4, "upper_mark_eV": -1.9}, "Ge 4s": {"electrons_per_atom": 1.3, "centre_eV": -10.61, "lower_mark_eV": -15.1, "upper_mark_eV": -6.6}, "Ge 4p": {"electrons_per_atom": 2.2, "centre_eV": null, "lower_mark_eV": null, "upper_mark_eV": -2.7}, "Se 4p": {"electrons_per_atom": 4.7, "centre_eV": -3.35, "lower_mark_eV": -6.3, "upper_mark_eV": -1.4}, "S 3p": {"electrons_per_atom": 4.8, "centre_eV": -3.62, "lower_mark_eV": -6.6, "upper_mark_eV": -1.6}}, "shares_within_0.3_eV_of_the_valence_band_top_percent": {"Au 5d": 28, "S 3p": 21, "Se 4p": 19, "Ge 4p": 2, "Ba 5d": 1, "the rest": 29}, "shares_within_0.3_eV_of_the_conduction_band_bottom_percent": {"Ba 5d": 23, "Ge 4s": 19, "Se 4p": 17, "S 3p": 13, "Au 5d": 5, "Ge 4p": 1, "the rest": 22}, "shares_of_the_highest_filled_state_percent": {"Au 5d": 27, "S 3p": 21, "Se 4p": 17, "Ge 4p": 1, "Ge 4s": 1, "Ba 5d": 1, "the rest": 32}, "shares_of_the_lowest_empty_state_percent": {"Ba 5d": 28, "Se 4p": 9, "Ge 4s": 8, "Au 5d": 6, "S 3p": 6, "the rest": 44}}, "ground_state": {"method": "r²SCAN+rVV10", "program": "our DFT code", "energy_above_hull_meV_per_atom": 30, "magnetic_order": "none"}, "notes_on_the_results": {"notes": ["Part of Ge 4p lies far down, among the s bands, which pull its lower mark down to −14.0 eV, and can pull its centre too, which comes out at −6.90 eV, so neither is given as a value.", "The highest energy at which Ba 5p holds most of the states is −12.82 eV, and the next band begins 3.90 eV above that.", "The remaining notes are on the crystal's structure and ground state.", "At its size, the gap in r²SCAN+rVV10 is typically 20 to 40% too narrow, by our tests, and can be under half the real one."]}, "run_times": {"this_property": ["Our DFT code, r²SCAN+rVV10 single point with density of states, 2 runs (8 atoms, 150 k-points, 1,100-point k-mesh for the density of states): 42 to 44 s each on 16 vCPUs (AMD EPYC).", "Of these, the runs added for the analysis of the shells (methods run: r²SCAN+rVV10) used 11 vCPU-minutes.", "Of these, the runs added for the analysis of the band edges (methods run: r²SCAN+rVV10) used 12 vCPU-minutes.", "A calculation may also rest on runs that weren't added for it."]}}